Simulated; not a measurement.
{"reaction": "PbCl4 → PbCl3 + Cl", "what": "Loss of Cl from lead tetrachloride as a radical, in the gas", "about": "Each species is calculated as one uncharged molecule in vacuum, in its lowest form found, whatever its form in a real solid, liquid or vapour. Molecules are chosen to fill series, and some have never been made.", "series": ["Loss of Cl from MCl4 as a radical, in the gas", "Loss of X from PbX4 as a radical, in the gas", "Loss of Cl from PbClₙ as a radical, in the gas"], "method": {"program": "The DFT code, in Gaussian basis sets, with all electrons and scalar relativity (X2C).", "structures": "Shapes, conformers and spins were searched with the learned potential OrbMol-v2. The lowest few of each spin were then relaxed in PBE0-D3(BJ), which also gave the harmonic vibrations. That used x2c-TZVPPall on C and H, and the energies' basis on other atoms.", "energies": "Single points on those structures, each with a search for lower electronic states, in x2c-TZVPPall (quadruple zeta from K on) with added diffuse functions, and with no counterpoise correction. Open shells are unrestricted, and so is a singlet where that lowers it. Each species has the spin that is lowest in ωB97M-V, which is the main method. ωB97M(2) is a double hybrid.", "CCSD(T)": "On restricted Hartree–Fock orbitals, in x2c-TZVPPall, plus MP2's change on going to x2c-QZVPPall with added diffuse functions. Hf to Hg instead have cc-pwCVTZ-PP and cc-pwCVQZ-PP, with core potentials. The valence is correlated, with any shells just under it, and the rest is frozen. It isn't extrapolated to a complete basis.", "thermal_terms": "An ideal gas at 1 bar, of rigid rotors with PBE0-D3(BJ)'s unscaled harmonic vibrations. The entropy of modes under about 100 cm⁻¹ is damped by Grimme's formula. Only one conformer counts, so entropies and free energies of floppy molecules are rough. All the methods share these terms, and the spin–orbit shift.", "charges_and_bond_orders": "Intrinsic charges and spin populations come from the DFT code's own form of intrinsic atomic orbitals, and bond orders are Wiberg–Mayer indices in similar orbitals.", "spin_orbit_coupling": "Its shift is that of self-consistent two-component PBE0, in a triple-zeta basis with spin–orbit core potentials on heavy atoms. A light degenerate radical has its first-order lowering instead, and a free F, Cl or Br atom has its hydride's shift plus that lowering (an atom's from the DFT code's built-in PBE atom)."}, "check_against_measurements": "On 36 measured main-group bond enthalpies (nearly all to H, halogens or alkyls, and none of them to Ga or In), ωB97M-V is off by a mean of 10 kJ/mol (3.1%), and passes the marks that were set beforehand. Its changes between like molecules are 18% off, and 40 of the 40 clear ones have the right sign. The other methods' mean errors are PBE0-D3(BJ) 4.7% on 39, r²SCAN-D4 5.4% on 39, ωB97M(2) 3.3%, CCSD(T) 3.3% on 38. Cases that the two ωB97M functionals were probably fitted to don't count for those.", "check_of_the_search": "Of 139 random reactions that were searched again, with 2.5 times the effort and other random starts, 0 of 263 species and 2 of 32 saddles came out over 4 kJ/mol lower. The largest fall in a barrier was 41 kJ/mol (13%). The reaction enthalpies moved by a mean of 0.1 kJ/mol (0.04%). That leaves out 1 whose repeat hadn't ended.", "products_less_reactants": {"enthalpy_at_298_K_kJ_per_mol": {"ωB97M-V": 253.8, "PBE0-D3(BJ)": 242.8, "r²SCAN-D4": 238.6, "ωB97M(2)": 256.4, "CCSD(T)": 246.9}, "agreement": "The 5 values agree on its sign. They span 18 kJ/mol, or 7% of ωB97M-V's.", "its_parts_kJ_per_mol": {"ωB97M-V electronic energy": 259.1, "spin–orbit shift": -3.0, "PBE0-D3(BJ) zero-point energy": -4.3, "heating to 298 K": 2.0}, "PBE0-D3(BJ)_entropy_at_298_K_J_per_mol_K": 150, "ωB97M-V_Gibbs_energy_at_1_bar_kJ_per_mol": {"298 K": 209, "500 K": 178, "700 K": 147}, "D3(BJ)_dispersion's_part_of_PBE0's_value_kJ_per_mol": 6.9}, "the_broken_bond_in_PBE0-D3(BJ)": {"ligand": "Cl", "distances_Å": {"Pb–Cl": 2.374}, "bond_order": 0.82, "relaxed_force_constant_N_per_m": 214, "ligand's_intrinsic_charge_e": -0.3, "ligand's_Bader_charge_e": -0.43, "electronic_energy_to_part_the_unrelaxed_fragments_kJ_per_mol": 255, "their_relaxation_afterwards_kJ_per_mol": {"the rest": -8, "the ligand": 0}}, "ceilings_on_the_rate": {"method": "A rough ceiling, as no path was searched: the equilibrium constant, times the rate at which the two products would rejoin if every collision of hard spheres 5 Å across did so, and at most kT/h. A barrier to rejoining, a change of spin or the need to line up makes the real rate lower, perhaps by powers of ten. It's the forward rate alone, in the high-pressure limit, so a small molecule at a reactor's pressure can be far slower, and a surface far faster. The rates aren't checked against measurements, and an error of 10 kJ/mol changes one 8-fold at 300 °C. The methods share their entropies, whose error can be tenfold too, and isn't in the spread.", "200 °C": {"log10_of_the_rate_per_s": {"ωB97M-V": -10.3, "PBE0-D3(BJ)": -9.1, "r²SCAN-D4": -8.6, "ωB97M(2)": -10.6, "CCSD(T)": -9.5}, "spread_across_methods_in_powers_of_ten": 2.0, "in_ωB97M-V": {"set_by": "the products' parting", "ΔH_kJ_per_mol": 254, "log10_of_the_prefactor_of_exp(−ΔH/RT)_per_s": 17.7}}, "300 °C": {"log10_of_the_rate_per_s": {"ωB97M-V": -5.4, "PBE0-D3(BJ)": -4.4, "r²SCAN-D4": -4.0, "ωB97M(2)": -5.7, "CCSD(T)": -4.8}, "spread_across_methods_in_powers_of_ten": 1.6, "in_ωB97M-V": {"set_by": "the products' parting", "ΔH_kJ_per_mol": 254, "log10_of_the_prefactor_of_exp(−ΔH/RT)_per_s": 17.7}}, "400 °C": {"log10_of_the_rate_per_s": {"ωB97M-V": -2.0, "PBE0-D3(BJ)": -1.1, "r²SCAN-D4": -0.8, "ωB97M(2)": -2.2, "CCSD(T)": -1.5}, "spread_across_methods_in_powers_of_ten": 1.4, "in_ωB97M-V": {"set_by": "the products' parting", "ΔH_kJ_per_mol": 253, "log10_of_the_prefactor_of_exp(−ΔH/RT)_per_s": 17.7}}}, "species": [{"species": "PbCl4", "name": "lead tetrachloride", "formula": "Cl4Pb", "spin": "singlet", "starts_relaxed": {"by the learned potential": 16, "by DFT, until clearly higher": 3}, "in_PBE0-D3(BJ)": {"bonds_to_the_centre": [{"ligand": "Cl", "count": 4, "distances_Å": {"Pb–Cl": 2.374}, "bond_order": 0.82, "relaxed_force_constant_N_per_m": 214, "ligand's_intrinsic_charge_e": -0.3}], "angles_degrees": {"Cl–Pb–Cl": [109, 110]}, "centre's_charge_e": {"intrinsic": 1.2, "Bader": 1.72}, "dipole_moment_D": 0.01, "highest_filled_level_eV": -9.8, "orbital_gap_eV": 5.08, "zero_point_energy_kJ_per_mol": 11.0, "entropy_at_298_K_J_per_mol_K": 375, "strongest_harmonic_infrared_bands_[cm⁻¹,km/mol]": [[352, 148]], "atoms_Å": "Pb 0.000 0.000 0.000; Cl 0.566 -2.302 0.127; Cl 0.098 0.716 -2.261; Cl 1.535 1.265 1.294; Cl -2.197 0.323 0.838"}}, {"species": "PbCl3", "name": "lead trichloride", "formula": "Cl3Pb", "spin": "doublet", "⟨S²⟩_in_ωB97M-V": 0.76, "starts_relaxed": {"by the learned potential": 16, "by DFT, until clearly higher": 3}, "in_PBE0-D3(BJ)": {"bonds_to_the_centre": [{"ligand": "Cl", "count": 3, "distances_Å": {"Pb–Cl": 2.444}, "bond_order": 0.83, "relaxed_force_constant_N_per_m": 157, "ligand's_intrinsic_charge_e": -0.32}], "angles_degrees": {"Cl–Pb–Cl": [109]}, "centre's_charge_e": {"intrinsic": 0.96, "Bader": 1.38}, "centre's_intrinsic_spin_population": 0.34, "dipole_moment_D": 2.45, "highest_filled_level_eV": -8.2, "orbital_gap_eV": 2.27, "zero_point_energy_kJ_per_mol": 6.7, "entropy_at_298_K_J_per_mol_K": 360, "strongest_harmonic_infrared_bands_[cm⁻¹,km/mol]": [[292, 7], [303, 94]], "atoms_Å": "Pb 0.000 0.000 0.000; Cl -0.090 -2.245 -0.961; Cl -2.277 0.796 0.389; Cl 1.113 1.500 -1.576"}}, {"species": "Cl", "name": "chlorine atom", "formula": "Cl", "smiles": "[Cl]", "spin": "doublet", "⟨S²⟩_in_ωB97M-V": 0.752}], "run_times": ["search over shapes, conformers and spins, with the learned potential OrbMol-v2, 2 runs (4 to 5 atoms): 16 s each on 4 vCPUs (AMD EPYC).", "PBE0-D3(BJ) relaxations and vibrations, in the DFT code, 3 runs (1 to 5 atoms): 5 to 453 s each on 4 vCPUs (AMD EPYC, Intel Xeon).", "single points in four functionals, with PBE0's charges and bond orders, in the DFT code, 3 runs (1 to 5 atoms): 7 to 85 s each on 4 vCPUs (AMD EPYC, Intel Xeon).", "PBE0 single points without and with spin–orbit coupling, in the DFT code, 3 runs (2 to 5 atoms): 3 to 101 s each on 4 vCPUs (AMD EPYC, Intel Xeon).", "CCSD(T) in a triple-zeta basis, and MP2 in a quadruple-zeta one, in the DFT code (5 atoms): 31 s on 16 vCPUs (AMD EPYC).", "CCSD(T) in a triple-zeta basis, and MP2 in a quadruple-zeta one, in the DFT code (4 atoms): 104 s on 8 vCPUs (AMD EPYC).", "CCSD(T) in a triple-zeta basis, and MP2 in a quadruple-zeta one, in the DFT code (1 atoms): 4 s on 4 vCPUs (AMD EPYC).", "PBE0-D3(BJ) single points of the two unrelaxed fragments, in the DFT code (4 atoms): 13 s on 4 vCPUs (Intel Xeon)."]}